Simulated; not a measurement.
{"formula": "MgZn2Fe3O8", "space_group": "R-3m", "property": "electric field gradients and quadrupole couplings", "method": {"name": "r²SCAN+U (U = 2.5 eV on Fe)", "program": "dft", "known_error": "In our tests on 74 crystals, none a known magnet or with a U, 83 quadrupole couplings lay typically 10% from the measured ones, but small ones can be far off, and in four salts with nearly degenerate d orbitals Fe's Mössbauer splittings were mostly 1.6 to 3 times too large."}, "notes": ["The gradients are for atoms at rest. Vzz is the tensor's principal value of largest size. A coupling is the size of eQVzz/h, for the isotope's tabulated quadrupole moment Q (Stone, IAEA, INDC(NDS)-0833, 2021). A site's number counts its element's sites in the structure's order.", "The gradients are those of the magnetic state, whose order, uneven filling of the orbitals or slight distortion can give a site a gradient or an asymmetry that the structure's symmetry forbids. Where it makes a site's atoms differ, the largest is given. An NQR line leaves out the hyperfine field of that order, which would split it.", "The remaining notes are on the crystal's structure and ground state.", "r²SCAN+U can choose the wrong magnetic order, or give one to a crystal that really has none."], "caution": "Some of these results are doubtful; see the notes after them.", "structure": {"cell": {"a": 5.941, "c": 14.58}, "sites": [["Mg", "3a", 0, 0, 0], ["Zn", "6c", 0, 0, 0.3797], ["Fe", "9d", 0.5, 0, 0.5], ["O", "6c", 0, 0, 0.2429], ["O", "18h", 0.1534, 0.8466, 0.0907]], "relaxed_in": "r²SCAN+U (U = 2.5 eV on Fe)", "starting_structure": "a guess, made by putting other elements into another crystal's structure, and relaxing or resizing it with learned potentials"}, "values": {"sites": {"Mg": {"Vzz_1e21_V_per_m2": -0.55, "asymmetry": 0.0, "isotope": "25Mg", "quadrupole_coupling_size_MHz": 2.64, "highest_NQR_line_MHz": 0.793}, "Zn": {"Vzz_1e21_V_per_m2": 0.33, "asymmetry": 0.0, "Vzz_axis": "along c (towards a neighbouring O)", "isotope": "67Zn", "quadrupole_coupling_size_MHz": 0.974, "highest_NQR_line_MHz": 0.292}, "Fe": {"Vzz_1e21_V_per_m2": 2.43, "asymmetry": 0.34}, "O1": {"Vzz_1e21_V_per_m2": 1.56, "asymmetry": 0.0, "isotope": "17O", "quadrupole_coupling_size_MHz": 0.964, "highest_NQR_line_MHz": 0.289}, "O2": {"Vzz_1e21_V_per_m2": -5.69, "asymmetry": 0.11, "isotope": "17O", "quadrupole_coupling_size_MHz": 3.52, "highest_NQR_line_MHz": 1.05}}}, "ground_state": {"method": "r²SCAN+U", "program": "dft", "energy_above_hull_meV_per_atom": 26, "magnetic_order": "antiferromagnetic"}, "notes_on_the_results": {"notes": ["At Mg, Fe, O1 and O2, a coarser mesh of k-points may change the gradient by up to a quarter, or by 0.04 × 10²¹ V/m² where it is small.", "The remaining notes are on the crystal's structure and ground state.", "The electrons with a U may settle in several states, and this is the lowest that a search found in this cell.", "The ground state's Fermi level lies about 0.2 eV below a gap of about 1.5 eV, with 2 holes between them for every 28 atoms.", "The crystal comes out as a metal with its U, which suits insulators: a U favours moments, and an order of charges or orbitals that would open a gap can be missed."]}, "run_times": {"this_property": ["r²SCAN+U single point with electric field gradients, 2 runs (28 atoms, spin-polarised): 36 s (196 k-points) and 51 s (392 k-points) on 16 vCPUs (AMD EPYC)."]}}